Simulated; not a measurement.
{"formula": "CoGaWO6", "space_group": "P4_2nm", "property": "relaxed structure and formation energy", "method": {"name": "r²SCAN+U (U = 2.3 eV on Co and 3 eV on W)", "program": "dft", "known_error": "On oxides and halides with a U in our tests, it missed measured formation enthalpies by 0.03 eV per atom and volumes by 1% on average. Its competing phases and elements may have used any of our builds. Put on one zero, their energies agreed within 0.13 meV per atom in nine of ten, but about one magnetic run in fifty ended in another state."}, "notes": ["A learned potential took the relaxation's first steps, and DFT finished it. No distortion of lower symmetry was looked for, except any that an order of spins or orbitals brings, so the crystal may be unstable against one.", "The values with spin–orbit coupling rest on a further run, with no atom moved. All the others leave it out.", "The hull is built from a list of measured and predicted phases of these elements, in the same method. Most of those were relaxed by a learned potential and then loosely by DFT, which in a few left the potential's cell as it was.", "The energies of the metals with a U, and of O₂, F₂ and Cl₂, each have a shift that is fitted to measured formation enthalpies.", "A label such as O1 counts that element's sites, in the structure's order.", "The formation energy is relative to Co's fitted energy, α-Ga, W's fitted energy and O₂'s fitted energy.", "Our list of phases has no other structure of this formula, so none was compared.", "The formation energy isn't corrected for spin–orbit coupling.", "In a compound of low-spin Fe, Co or Ni without moments, the gap in r²SCAN+U can be too wide as well as too narrow."], "structure": {"cell": {"a": 4.521, "c": 8.777}, "sites": [["Co", "2a", 0, 0, 0], ["Ga", "2a", 0, 0, 0.3291], ["W", "2a", 0, 0, 0.6642], ["O", "4c", 0.1926, 0.1926, 0.831], ["O", "4c", 0.1968, 0.1968, 0.1618], ["O", "4c", 0.2015, 0.2015, 0.5051]], "relaxed_in": "r²SCAN+U (U = 2.3 eV on Co and 3 eV on W)", "before_relaxation": {"source": "a calculated one from the Alexandria database", "space_group": "P4_2nm", "cell": {"a": 4.586, "c": 8.916}, "sites": [["Co", "2a", 0, 0, 0], ["Ga", "2a", 0, 0, 0.329], ["W", "2a", 0, 0, 0.6646], ["O", "4c", 0.1925, 0.1925, 0.8316], ["O", "4c", 0.1954, 0.1954, 0.162], ["O", "4c", 0.2015, 0.2015, 0.5044]]}}, "values": {"formation_energy_eV_per_atom": -1.863, "energy_above_hull_meV_per_atom": 58, "band_gap_eV": 1.84, "gap_is_direct": true, "least_direct_gap_eV": 1.84, "density_g_per_cm3": 7.56, "volume_Å3_per_atom": 9.97, "magnetic_order": "none", "band_gap_with_spin_orbit_eV": 1.84, "least_direct_gap_with_spin_orbit_eV": 1.84, "dimensions_of_bonding": 3, "is_polar": true, "nearest_neighbours_Å": {"Co–O": 1.9, "W–O": 1.9, "Ga–O": 1.93}, "neighbours": {"Co": "6 O (2 at 1.90, 2 at 1.91 and 2 at 1.93 Å) [CoO₆ octahedron, angles 79 to 99°]", "Ga": "6 O (2 at 1.93, 2 at 1.97 and 2 at 2.01 Å) [GaO₆ octahedron, angles 80 to 100°]", "W": "6 O (2 at 1.90, 2 at 1.91 and 2 at 1.94 Å) [WO₆ octahedron, angles 80 to 97°]", "O1": "1 W at 1.91 Å, 1 Co at 1.93 Å and 1 Ga at 1.97 Å", "O2": "1 Co at 1.90 Å, 1 Ga at 1.93 Å and 1 W at 1.94 Å", "O3": "1 W at 1.90 Å, 1 Co at 1.91 Å and 1 Ga at 2.01 Å"}, "shortest_distances_of_other_pairs_Å": {"Co–Ga": 2.89, "Ga–W": 2.94, "Co–W": 2.95}, "lowest_mixture_of_other_formulas": [{"formula": "WO3", "space_group": "Pbcn", "share_of_atoms": 0.444, "formation_energy_eV_per_atom": -2.2, "structure_is_from": "the Materials Project"}, {"formula": "Ga2O3", "space_group": "C2/m", "share_of_atoms": 0.278, "formation_energy_eV_per_atom": -2.176, "structure_is_from": "the Materials Project"}, {"formula": "Co3O4", "space_group": "Fd-3m", "share_of_atoms": 0.259, "formation_energy_eV_per_atom": -1.309, "structure_is_from": "the Materials Project"}, {"formula": "O2", "share_of_atoms": 0.018}], "energy_above_that_mixture_meV_per_atom": 58}, "notes_on_the_results": {"notes": ["Through its 6 O, Co shares edges with 1 Ga and 1 W, and corners with 4 Ga and 4 W. Through its 6 O, Ga shares edges with 1 Co and 1 W, and corners with 4 Co and 4 W. Through its 6 O, W shares edges with 1 Co and 1 Ga, and corners with 4 Co and 4 Ga.", "This is the lowest state found from six collinear starts. With the two compared states relaxed and with the full k-points, this state lies 147 meV per Co below parallel spins. Of the final runs with clear moments, the lowest is antiferromagnetic, with moments of up to 3.0 μB, and lies 140 meV per Co above the ground state.", "Occupations of the d shells' natural orbitals, out of 1 for each spin, with U = 2.3 eV on Co and 3 eV on W: Co, 0.99 × 3, 0.33, 0.30 in both spins; W, 0.40, 0.39, 0.36, 0.34, 0.25 in both spins.", "A run that starts from free atoms' orbitals, with high parallel spins, ends instead in another insulating state with moments of 3.0 μB. That lies 58 meV per atom above the lowest state that a search of the orbitals finds, with both on a starting guess that a learned potential had relaxed and DFT hadn't.", "The band gap is direct, at Γ."]}, "run_times": {"relaxation_and_ground_state": ["The learned potential PET-OMat, first guess at the structure, which DFT may not use (18 atoms): 11 s on 4 vCPUs (AMD EPYC).", "r²SCAN+U single point, 11 runs (18 atoms): from 9 s (36 k-points, light settings) to 49 s (192 k-points, spin-polarised) on 4 vCPUs (Intel Xeon), summing to 5.5 min.", "r²SCAN+U single point, 4 runs (36 atoms, spin-polarised): from 20 s (75 k-points, light settings) to 60 s (147 k-points) on 16 vCPUs (Intel Xeon), summing to 2.1 min.", "r²SCAN+U search for the lowest filling of the orbitals, 2 runs (18 atoms, 18 k-points, spin-polarised, light settings): 5.0 to 6.9 min each on 4 vCPUs (Intel Xeon).", "r²SCAN+U relaxation (18 atoms, 75 k-points, 7 steps): 25 s on 4 vCPUs (Intel Xeon).", "r²SCAN+U relaxation, 2 runs (spin-polarised, 8 steps): 18 s (18 atoms, 75 k-points) and 31 s (36 atoms, 32 k-points) on 16 vCPUs (Intel Xeon).", "r²SCAN+U single point with band energies (18 atoms, 192 k-points, bands at 58 k-points): 36 s on 16 vCPUs (Intel Xeon).", "r²SCAN+U single point with band energies (18 atoms, 192 k-points, bands at 10 k-points): 22 s on 4 vCPUs (Intel Xeon).", "r²SCAN+U+SOC single point with band energies (18 atoms, 36 k-points, bands at 10 k-points): 23 s on 16 vCPUs (Intel Xeon).", "Together these used 2.3 vCPU-hours."]}}